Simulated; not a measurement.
{"formula": "YNiAl2", "space_group": "Cmmm", "property": "relaxed structure and formation energy", "method": {"name": "r²SCAN", "program": "dft", "known_error": "On alloys and other crystals with few anions or none in our tests, it missed measured formation enthalpies by 0.05 eV per atom and volumes by 1.5% on average. Its competing phases and elements may have used any of our builds. Put on one zero, their energies agreed within 0.13 meV per atom in nine of ten, but about one magnetic run in fifty ended in another state."}, "notes": ["A learned potential took the relaxation's first steps, and DFT finished it. No distortion of lower symmetry was looked for, except any that an order of spins or orbitals brings, so the crystal may be unstable against one.", "The hull is built from a list of measured and predicted phases of these elements, in the same method. Most of those were relaxed by a learned potential and then loosely by DFT, which in a few left the potential's cell as it was.", "In our tests the cohesive energies of 22 transition metals missed by 0.4 eV per atom on average, and a compound carries its elements' errors in proportion.", "The states at the Fermi level are averaged over about 0.1 eV.", "A label such as Al1 counts that element's sites, in the structure's order.", "The formation energy is relative to hcp Y (ferromagnetic in r²SCAN, unlike the real metal; the moments lower that metal by about 40 meV per Y atom), ferromagnetic fcc Ni and fcc Al."], "values": {"formation_energy_eV_per_atom": -0.604, "energy_above_hull_meV_per_atom": 77, "cohesive_energy_eV_per_atom": 4.59, "band_gap_eV": 0.0, "states_at_fermi_level_per_eV_per_atom": 0.6, "unenhanced_sommerfeld_coefficient_mJ_per_K2_per_mol_of_atoms": 1.41, "density_g_per_cm3": 4.55, "volume_Å3_per_atom": 18.39, "magnetic_order": "none", "dimensions_of_bonding": 3, "is_polar": false, "nearest_neighbours_Å": {"Ni–Al": 2.36, "Y–Al": 3.12}, "neighbours": {"Y": "10 Al at 3.12 to 3.32 Å and 4 Ni at 3.13 Å", "Ni": "5 Al (1 at 2.36, 2 at 2.39 and 2 at 2.46 Å), 1 Ni at 2.60 Å and 4 Y at 3.13 Å", "Al1": "4 Ni at 2.39 Å, 4 Al at 2.89 Å and 4 Y at 3.25 Å", "Al2": "4 Ni at 2.46 Å, 4 Al at 2.89 Å and 4 Y at 3.19 Å", "Al3": "1 Ni at 2.36 Å, 2 Al at 2.56 Å and 6 Y (4 at 3.12 and 2 at 3.32 Å)"}, "lowest_mixture_of_other_formulas": [{"formula": "YNi2Al3", "space_group": "P6/mmm", "share_of_atoms": 0.5, "formation_energy_eV_per_atom": -0.686, "structure_is_from": "the Materials Project"}, {"formula": "Y3NiAl5", "space_group": "P-62m", "share_of_atoms": 0.375, "formation_energy_eV_per_atom": -0.599, "structure_is_from": "OQMD"}, {"formula": "YNiAl", "space_group": "Pnma", "share_of_atoms": 0.125, "formation_energy_eV_per_atom": -0.598, "structure_is_by_analogy": true}], "energy_above_that_mixture_meV_per_atom": 38}, "structure": {"cell": {"a": 4.176, "b": 17.599, "c": 4.002}, "sites": [["Y", "4i", 0, 0.3586, 0], ["Ni", "4j", 0, 0.0739, 0.5], ["Al", "2a", 0, 0, 0], ["Al", "2c", 0.5, 0, 0.5], ["Al", "4j", 0, 0.2078, 0.5]], "relaxed_in": "r²SCAN", "before_relaxation": {"source": "a calculated one from the Open Quantum Materials Database", "space_group": "Cmmm", "cell": {"a": 4.183, "b": 17.7, "c": 4.003}, "sites": [["Y", "4i", 0, 0.3581, 0], ["Ni", "4j", 0, 0.0746, 0.5], ["Al", "2a", 0, 0, 0], ["Al", "2c", 0.5, 0, 0.5], ["Al", "4j", 0, 0.2083, 0.5]]}}, "notes_on_the_results": {"notes": ["The crystal lies 77 meV per atom above another structure of this formula, one from the Materials Project in space group Cmcm. That structure has a formation energy of −0.681 eV per atom and 17.7 Å³ per atom, and is listed with 8 atoms in its primitive cell. On its own mesh of k-points, that structure's gap is zero in r²SCAN. The Materials Project or the COD lists a sample in that space group.", "No lower state came from starting with parallel or opposed spins."]}, "run_times": {"relaxation_and_ground_state": ["The learned potential PET-OMat, first guess at the structure, which DFT may not use (8 atoms): 9 s on 4 vCPUs (AMD EPYC).", "r²SCAN single point, 10 runs (8 atoms): from 6 s (280 k-points, light settings) to 27 s (280 k-points, spin-polarised, light settings) on 4 vCPUs (Intel Xeon), summing to 2.2 min.", "r²SCAN single point, 4 runs (16 atoms, spin-polarised, light settings): from 13 s (144 k-points) to 26 s (126 k-points) on 16 vCPUs (Intel Xeon), summing to 66 s.", "r²SCAN relaxation (8 atoms, 270 k-points, 6 steps): 10 s on 16 vCPUs (Intel Xeon).", "r²SCAN single point with band energies (8 atoms, 320 k-points, bands at 254 k-points): 8 s on 16 vCPUs (Intel Xeon).", "Together these used 32 vCPU-minutes."]}}